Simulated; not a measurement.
{"formula": "Ba2Hg3Sb2", "space_group": "C2/m", "property": "band gap", "method": {"name": "HSE06, without phonons or spin–orbit coupling, but for the values that name the coupling", "program": "dft", "known_error": "In our tests HSE06 closed several narrow gaps, of up to 0.3 eV, and an optical one of 0.75 eV. A zero can also be false where the real crystal has a lower symmetry."}, "caution": "The crystal's structure or ground state is in some doubt; see the notes after the results.", "structure": {"cell": {"a": 11.86, "b": 5.115, "c": 7.299, "beta": 96.88}, "sites": [["Ba", "4i", 0.3764, 0, 0.2412], ["Hg", "2a", 0, 0, 0], ["Hg", "4i", 0.1055, 0, 0.4276], ["Sb", "4i", 0.3237, 0, 0.7395]], "relaxed_in": "r²SCAN+rVV10", "starting_structure": "a calculated one from the Open Quantum Materials Database"}, "values": {"band_gap_eV": 0.0, "band_gap_with_spin_orbit_eV": 0.0}, "ground_state": {"method": "r²SCAN+rVV10", "program": "dft", "energy_above_hull_meV_per_atom": 6, "band_gap_eV": 0.0, "band_gap_with_spin_orbit_eV": 0.0, "magnetic_order": "none"}, "notes_on_the_results": {"notes": ["The valence and conduction bands overlap, by at least 0.08 eV.", "When HSE06 is made self-consistent with spin–orbit coupling, any gap is still under 0.05 eV.", "The remaining notes are on the crystal's structure and ground state.", "The ground state's bands, in r²SCAN+rVV10, touch or overlap only slightly, and that functional can close a real gap."]}, "run_times": {"this_property": ["HSE06 single point with band energies (7 atoms, 72 k-points, bands at 7 k-points): 58 s on 16 vCPUs (Intel Xeon).", "HSE06+SOC single point with band energies (7 atoms, 72 k-points, bands at 3 k-points): 66 s on 32 vCPUs (AMD EPYC).", "Together these used 51 vCPU-minutes."]}}